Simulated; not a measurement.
{"formula": "SrRhPF", "space_group": "P4/nmm", "property": "plasma frequency and Fermi velocity", "method": {"name": "r²SCAN", "program": "The DFT code and BoltzTraP2 26.3.1", "known_error": "In our tests on 28 metals, its plasma frequencies missed the measured ones by 13% in the median and were mostly too high, most of all in the magnets Fe and FeSn, at 1.7 and 2.6 times the measured."}, "notes": ["BoltzTraP2 interpolated the bands from 2312 irreducible k-points. The sums over the Fermi surface are at 300 K, without spin–orbit coupling. The plasma frequency is Drude's, unscreened. All electrons are taken to have one mean free path λ, which isn't calculated. Correlations that make electrons heavier are left out.", "These are the figures of the magnetic order that is given, and can change much with that order."], "caution": "Some of these results are doubtful; see the notes after them.", "values": {"plasma_frequency_eV": 3.46, "rms_fermi_velocity_1e5_m_per_s": 5.17, "resistivity_times_mean_free_path_1e-16_ohm_m2": 22.1, "lowest_plasma_frequency_eV": 0.12, "highest_plasma_frequency_eV": 4.23, "resistivity_times_mean_free_path_along_best_axis_1e-16_ohm_m2": 14.7, "resistivity_times_mean_free_path_along_worst_axis_1e-16_ohm_m2": null, "spin_polarisation_of_current_percent": 23}, "structure": {"origin_choice": 2, "cell": {"a": 4.033, "c": 8.614}, "sites": [["Sr", "2c", 0.25, 0.25, 0.3354], ["Rh", "2a", 0.75, 0.25, 0], ["P", "2c", 0.25, 0.25, 0.8598], ["F", "2b", 0.75, 0.25, 0.5]], "relaxed_in": "r²SCAN", "starting_structure": "a calculated one from the Alexandria database"}, "ground_state": {"method": "r²SCAN", "program": "dft", "energy_above_hull_meV_per_atom": 7, "magnetic_order": "ferromagnetic", "kind_of_order_is_decided_in_this_method": false}, "notes_on_the_results": {"notes": ["The plasma frequency is 4.23 eV in the ab plane and 0.12 along c, with a root mean square of 3.46.", "The resistivity times λ is 14.7 × 10⁻¹⁶ Ω m² in the ab plane and 21000 along c, with a harmonic mean of 22.1. A product of over 999 isn't given as a value, since it is only rough, and the k-mesh's noise can make it far too low.", "The mean plasma frequency is 2.71 eV for the majority spin and 2.15 eV for the minority spin, which add in squares. In these sums the two spins have 0.20 and 0.10 states per eV and atom, with root-mean-square velocities of 5.02 and 5.45 × 10⁵ m/s. With one relaxation time, the current's spin polarisation is 23%, in favour of the majority spin.", "A plasma frequency under 0.2 eV may be mostly the k-mesh's noise.", "The remaining notes are on the crystal's structure and ground state.", "The magnetic order is undecided, since the lowest states are too close to rank with confidence. DFT often gives a metal weak moments that the real one lacks, so this one's may not be real."]}, "run_times": {"this_property": ["r²SCAN single point with band energies, 10 runs (8 atoms, 576 k-points, spin-polarised): from 9 s (bands at 65 k-points) to 36 s (bands at 1,156 k-points) on 16 vCPUs (AMD EPYC), summing to 4.1 min.", "BoltzTraP2, band interpolation and Boltzmann transport, 5 runs (8 atoms, 8 bands): from 5 s (65 irreducible k-points) to 43 s (2,312 irreducible k-points) on 4 vCPUs (AMD EPYC), summing to 70 s.", "Together these used 70 vCPU-minutes."]}}